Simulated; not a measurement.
{"material": "amorphous Hf₈₇Sc₈Si₅ oxide", "family": "amorphous high-κ oxides", "design": {"base": "Hf", "second": "Si", "second_percent": 5, "third": "Sc", "third_percent": 8, "fourth": null, "fourth_percent": 0, "nitrogen": 0}, "nominal_atomic_percent": {"Hf": 29.39, "O": 66.22, "Sc": 2.7, "Si": 1.69}, "method": "One cell of this glass, which learned potentials quenched from the melt and DFT then relaxed. One cell's values scatter about the glass's. Springs kept the hot anions from pairing. So fast a quench leaves more disorder than a real glass has, and the composition may really crystallise or unmix. VASP then calculated the cells in r²SCAN+rVV10 at one k-point, without spin. A cell counts as relaxed if no force is over 0.15 eV/Å. A learned potential proposes how the ions follow a strain or a field, and directions in which it slides are pinned. That can leave one cell's modulus a fifth too high. The moduli are Voigt's averages, an upper bound. Neighbours are counted within 1.32 times the cation's usual distance to its three nearest anions, and their means are over the cations. The mean bond length averages each kind of bond's median. The formation energy is from the elements' crystals and molecules, whose runs had their own cutoff and k-meshes, with no correction. The electrons' responses are plain r²SCAN's. The spectrum is of independent electrons on a finer mesh, with the empty bands raised by HSE06's shift. Tauc's line is fitted where α is 30,000 to 200,000 per cm, and no gap is given where it ends well below the cells' lowest transitions. The index is at 633 nm, from ε∞ in a finite field, with that spectrum's dispersion.", "check_against_measurements": {"summary": "Against measurements on dense films and bulk glasses of oxides and oxynitrides, this method's mean error, and its root-mean-square error in a change, were: density 1% low and 5% (45 cases); Young's modulus 18% low and 21% (29 cases); index 1% high and 3% (34 cases); dielectric constant κ 3% low and 37% (76 cases); Tauc gap 13% low and 23% (31 cases, and 1 with no value). Over amorphous materials of all sorts, they were 1% high and 2% for 50 bond lengths, and 1% high and 13% for 53 coordination numbers. No formation energy or thermal conductivity was compared.", "properties": {"density": {"bar": "met", "least_change_taken_as_resolved": "12%"}, "Young's modulus": {"bar": "missed, with an error in a change of 21% (23% among films), against a bar of 11% and 64% for predicting no change", "least_change_taken_as_resolved": "26%"}, "refractive index": {"bar": "missed, with an error in a change of 4.1% among films, against a bar of 3.5% and 19% for predicting no change", "least_change_taken_as_resolved": "7%"}, "dielectric constant κ": {"bar": "missed, with an error in a change of 37% (45% among films), against a bar of 15% and 90% for predicting no change", "least_change_taken_as_resolved": "57%"}, "Tauc gap": {"bar": "missed, with an error in a change of 23%, against a bar of 9% and 39% for predicting no change", "least_change_taken_as_resolved": "26%"}, "mean bond length": {"bar": "missed, with an error in a change of 2.7% among films, against a bar of 2% and 22% for predicting no change", "least_change_taken_as_resolved": "4%"}, "mean coordination number": {"bar": "missed, with an error in a change of 13% (15% among films), against a bar of 10% and 69% for predicting no change", "least_change_taken_as_resolved": "17%"}}}, "atoms_in_the_cell": {"Hf": 29, "O": 66, "Sc": 4, "Si": 1}, "density_g_per_cm3": 8.917, "youngs_modulus_gpa": 119.745, "mean_coordination": 6.441, "mean_bond_length_angstrom": 2.105, "formation_energy_ev_per_atom": -3.702, "bulk_modulus_gpa": 127.586, "shear_modulus_gpa": 44.562, "failures": [], "structure_from_the_learned_potential": {"cubic_cell_side_angstrom": 10.65, "positions_angstrom": {"Hf": [[5.22, 5.074, 5.112], [9.567, 6.827, 8.825], [1.157, 0.226, 2.027], [2.001, 3.778, 4.142], [7.952, 5.099, 3.024], [0.758, 9.491, 5.358], [1.601, 10.417, 8.704], [8.958, 7.371, 5.019], [2.444, 7.088, 4.503], [7.314, 4.399, 9.963], [2.043, 7.241, 9.922], [1.915, 3.22, 10.148], [8.458, 4.548, 6.624], [6.906, 9.61, 8.963], [6.749, 2.13, 3.657], [7.692, 7.321, 0.809], [7.041, 1.227, 0.663], [3.925, 8.556, 6.96], [2.779, 1.835, 6.585], [10.276, 1.856, 5.325], [10.053, 2.949, 1.577], [5.954, 7.986, 3.785], [9.225, 2.075, 8.986], [6.563, 1.713, 6.669], [2.404, 5.458, 7.272], [3.996, 10.642, 3.753], [9.858, 9.724, 10.517], [0.14, 6.808, 2.163], [4.361, 9.344, 0.583]], "O": [[5.659, 8.317, 7.932], [8.167, 0.411, 9.876], [3.661, 3.893, 2.296], [0.232, 2.839, 3.682], [6.163, 4.115, 3.589], [8.332, 3.096, 2.757], [10.11, 4.903, 2.024], [2.25, 5.141, 0.012], [0.841, 0.544, 6.463], [1.231, 3.05, 5.997], [5.583, 0.165, 10.333], [4.052, 7.206, 0.293], [2.117, 1.678, 8.642], [6.545, 4.036, 6.343], [9.787, 0.831, 1.447], [0.86, 6.046, 8.456], [5.161, 9.335, 2.5], [7.429, 6.458, 9.552], [2.724, 1.44, 4.463], [9.099, 5.083, 4.812], [3.019, 3.881, 8.286], [1.391, 2.332, 1.426], [9.74, 8.837, 6.077], [8.379, 2.743, 0.158], [6.378, 6.828, 2.223], [4.216, 6.515, 3.594], [7.732, 8.878, 4.214], [3.693, 2.396, 0.076], [8.83, 7.023, 2.825], [0.524, 8.495, 9.203], [8.803, 6.535, 6.938], [1.852, 7.449, 1.274], [3.404, 6.874, 8.401], [8.204, 9.259, 1.081], [3.141, 10.557, 1.787], [9.376, 2.724, 7.04], [1.164, 10.532, 0.065], [3.696, 3.766, 5.398], [6.974, 2.585, 8.652], [7.741, 5.19, 1.037], [3.122, 10.388, 7.114], [1.982, 8.058, 6.306], [4.609, 8.982, 5.093], [8.094, 1.842, 5.147], [4.682, 1.956, 7.346], [10.612, 9.146, 1.888], [8.899, 4.647, 8.684], [1.801, 5.622, 3.04], [10.295, 0.401, 8.834], [5.538, 1.095, 4.957], [3.966, 6.444, 6.083], [9.786, 7.047, 0.252], [2.281, 9.334, 3.908], [7.073, 0.009, 7.325], [8.645, 8.661, 9.071], [5.428, 4.811, 9.34], [4.961, 1.599, 2.476], [3.096, 9.182, 9.565], [0.314, 7.561, 4.164], [1.617, 5.447, 5.42], [7.339, 0.614, 2.508], [6.113, 8.372, 10.513], [5.931, 3.038, 0.68], [10.617, 3.065, 10.059], [10.47, 0.174, 4.028], [6.843, 6.434, 4.888]], "Sc": [[4.812, 2.942, 9.049], [8.895, 9.965, 2.839], [3.323, 5.865, 1.677], [5.305, 6.833, 9.345]], "Si": [[4.472, 2.77, 1.469]]}}, "structure_relaxed_by_dft": {"cubic_cell_side_angstrom": 10.624, "positions_angstrom": {"Hf": [[5.203, 5.064, 5.106], [9.545, 6.805, 8.804], [1.154, 0.244, 2.002], [1.976, 3.792, 4.118], [7.911, 5.106, 3.014], [0.757, 9.465, 5.346], [1.585, 10.379, 8.655], [8.932, 7.359, 5.022], [2.457, 7.104, 4.492], [7.296, 4.382, 9.945], [2.044, 7.207, 9.888], [1.916, 3.205, 10.106], [8.443, 4.531, 6.607], [6.89, 9.588, 8.946], [6.725, 2.136, 3.651], [7.673, 7.317, 0.808], [7.062, 1.2, 0.676], [3.901, 8.533, 6.982], [2.768, 1.851, 6.578], [10.248, 1.849, 5.307], [10.016, 2.961, 1.569], [5.928, 7.97, 3.785], [9.204, 2.081, 8.962], [6.549, 1.7, 6.651], [2.39, 5.434, 7.233], [3.995, 10.61, 3.763], [9.838, 9.705, 10.486], [0.14, 6.818, 2.158], [4.339, 9.329, 0.575]], "O": [[5.656, 8.286, 7.915], [8.151, 0.412, 9.832], [3.646, 3.883, 2.298], [0.222, 2.839, 3.656], [6.126, 4.114, 3.573], [8.295, 3.095, 2.74], [10.102, 4.906, 2.011], [2.274, 5.13, 0.001], [0.823, 0.547, 6.456], [1.211, 3.051, 5.97], [5.578, 0.163, 10.315], [4.042, 7.197, 0.291], [2.114, 1.665, 8.632], [6.522, 4.025, 6.337], [9.744, 0.833, 1.42], [0.856, 6.012, 8.44], [5.159, 9.312, 2.486], [7.413, 6.434, 9.524], [2.713, 1.422, 4.451], [9.067, 5.077, 4.795], [3.014, 3.845, 8.24], [1.387, 2.322, 1.419], [9.709, 8.829, 6.082], [8.356, 2.742, 0.157], [6.368, 6.79, 2.227], [4.218, 6.498, 3.589], [7.708, 8.853, 4.208], [3.681, 2.38, 0.087], [8.803, 7.02, 2.817], [0.528, 8.466, 9.167], [8.786, 6.512, 6.927], [1.854, 7.449, 1.252], [3.407, 6.827, 8.378], [8.16, 9.272, 1.072], [3.131, 10.524, 1.791], [9.373, 2.716, 7.024], [1.183, 10.489, 0.056], [3.662, 3.768, 5.389], [6.964, 2.572, 8.629], [7.745, 5.186, 1.03], [3.105, 10.377, 7.065], [1.968, 8.036, 6.32], [4.593, 8.947, 5.1], [8.075, 1.858, 5.139], [4.674, 1.936, 7.331], [10.577, 9.124, 1.875], [8.881, 4.618, 8.663], [1.808, 5.644, 3.023], [10.275, 0.41, 8.823], [5.524, 1.075, 4.949], [3.949, 6.439, 6.066], [9.757, 7.046, 0.255], [2.295, 9.265, 3.911], [7.076, 0.0, 7.301], [8.62, 8.632, 9.064], [5.399, 4.782, 9.341], [4.942, 1.585, 2.489], [3.116, 9.15, 9.481], [0.302, 7.565, 4.165], [1.594, 5.452, 5.393], [7.326, 0.612, 2.538], [6.094, 8.347, 10.49], [5.928, 3.008, 0.691], [10.595, 3.065, 10.039], [10.451, 0.173, 4.008], [6.818, 6.416, 4.882]], "Sc": [[4.812, 2.906, 9.034], [8.872, 9.939, 2.841], [3.334, 5.858, 1.668], [5.3, 6.803, 9.321]], "Si": [[4.463, 2.754, 1.476]]}}, "run_times": ["melt and quench on the learned potential PET-MAD-S 1.6 (with VASP's single points, to correct its pressure), 6 runs (98 to 101 atoms): 7,156 to 13,782 s each on 4 vCPUs (AMD EPYC).", "r²SCAN+rVV10 relaxation in VASP, 6 runs (98 to 101 atoms): 455 to 1,353 s each on 16 vCPUs (AMD EPYC).", "r²SCAN response to a field in VASP, 4 runs (98 to 101 atoms): 1,001 to 2,722 s each on 16 vCPUs (AMD EPYC, Intel Xeon).", "r²SCAN+rVV10 force constants in VASP, 4 runs (98 to 101 atoms): 554 to 1,169 s each on 16 vCPUs (AMD EPYC, Intel Xeon).", "r²SCAN+rVV10 elastic constants in VASP, 6 runs (98 to 101 atoms): 1,002 to 1,592 s each on 16 vCPUs (AMD EPYC, Intel Xeon).", "HSE06 levels in VASP, 4 runs (98 to 101 atoms): 250 to 500 s each on 16 vCPUs (AMD EPYC).", "r²SCAN optical spectrum in VASP, 4 runs (98 to 101 atoms): 351 to 869 s each on 16 vCPUs (AMD EPYC)."]}